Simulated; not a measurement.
{"formula": "C6H12N2O5S", "space_group": "P-1", "property": "spin–orbit splittings at the band edges", "method": {"name": "r²SCAN with spin–orbit coupling", "program": "dft", "known_error": "In our tests on 11 semiconductors with no atom heavier than tellurium, r²SCAN's split-off energies were typically 5% under the measured ones (in Carrier and Wei, arXiv:cond-mat/0403409), while its gaps are usually too narrow, and its spin splittings have had only one test against measurement (Sakano et al., arXiv:1205.3005)."}, "notes": ["The bands, and so the gap, were made self-consistent with spin–orbit coupling, with no atom moved.", "The crystal has an inversion, which with time reversal keeps every level twofold, so no band's spins are split.", "Coordinates of k are in the reciprocal axes of the conventional cell.", "The remaining notes are on the crystal's structure and ground state.", "In a crystal of molecules, the gap in r²SCAN+rVV10 was typically 35 to 45% narrower than by G₀W₀ in our tests."], "structure": {"cell": {"a": 5.215, "b": 6.805, "c": 12.315, "alpha": 80.31, "beta": 83.02, "gamma": 86.24}, "sites": [["C", "2i", 0.056, 0.2565, 0.2662], ["C", "2i", 0.0764, 0.2736, 0.3843], ["C", "2i", 0.0788, 0.2187, 0.0453], ["C", "2i", 0.1314, 0.6801, 0.9046], ["C", "2i", 0.1435, 0.6607, 0.7939], ["C", "2i", 0.2707, 0.1367, 0.1088], ["H", "2i", 0.0924, 0.2033, 0.9586], ["H", "2i", 0.1669, 0.4135, 0.3867], ["H", "2i", 0.1487, 0.7447, 0.4659], ["H", "2i", 0.1677, 0.6849, 0.2032], ["H", "2i", 0.199, 0.1507, 0.4214], ["H", "2i", 0.284, 0.6155, 0.9538], ["H", "2i", 0.2832, 0.844, 0.562], ["H", "2i", 0.2843, 0.5922, 0.569], ["H", "2i", 0.3042, 0.5793, 0.7547], ["H", "2i", 0.3942, 0.0873, 0.2643], ["H", "2i", 0.44, 0.0518, 0.08], ["H", "2i", 0.4539, 0.703, 0.1675], ["O", "2i", 0.0147, 0.2185, 0.6522], ["O", "2i", 0.3032, 0.1641, 0.7944], ["O", "2i", 0.3024, 0.6437, 0.1489], ["O", "2i", 0.4285, 0.3764, 0.6186], ["O", "2i", 0.4192, 0.0199, 0.628], ["N", "2i", 0.1787, 0.7271, 0.5488], ["N", "2i", 0.2534, 0.1568, 0.2159], ["S", "2i", 0.2896, 0.1967, 0.6735]], "relaxed_in": "r²SCAN+rVV10", "starting_structure": "a measured one from the Crystallography Open Database"}, "values": {"r²SCAN_gap_without_the_coupling_eV": 3.25, "r²SCAN_gap_with_the_coupling_eV": 3.25, "valence_top_at": "zone-boundary point k = (0, 0.5, 0)", "conduction_bottom_at": "zone-boundary point k = (0, 0.5, 0)", "valence_spin_splitting_meV": 0, "valence_spin_splitting_coefficient_α_eV_Å": 0, "conduction_spin_splitting_meV": 0, "conduction_spin_splitting_coefficient_α_eV_Å": 0}, "ground_state": {"method": "r²SCAN+rVV10", "program": "dft", "energy_above_hull_meV_per_atom": 134, "magnetic_order": "none"}, "notes_on_the_results": {"notes": ["Without the coupling, neither edge is a threefold level that lies clear of the other bands, so no split-off energy is given."]}, "run_times": {"this_property": ["r²SCAN single point, 2 runs (52 atoms): 7 s (24 k-points) and 10 s (105 k-points) on 16 vCPUs (AMD EPYC).", "r²SCAN single point with band energies, 2 runs (52 atoms, 24 k-points): 11 s (bands at 24 k-points) and 20 s (bands at 113 k-points) on 16 vCPUs (AMD EPYC).", "r²SCAN+SOC single point with band energies (52 atoms, 24 k-points, with a search for the band edges over many further k-points): 23 s on 16 vCPUs (AMD EPYC).", "Together these used 19 vCPU-minutes."]}}